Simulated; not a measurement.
{"fragment": "H", "formula": "H", "covered_by": "CH2CHCH2*, 2 in the cell, or 1.8 a nm²", "face": "Ir(211)", "about": "Part of a network of reactions for the thermal atomic layer deposition of Ir on itself. The slab was cut from the crystal at rev-vdW-DF2's lattice (a = 3.859 Å), and is 8.5 Å thick, with its lowest 50% of atoms held. It has (111) terraces three atoms wide, between (100) steps. In rev-vdW-DF2's tests of this slab with Cl, CO and an adatom, a finer k-mesh than the energies' moved an energy of adsorption by up to 0.008 eV (0.4%), a wider cell (where the site was the same) by 0.009 eV (0.5%), and more held layers by 0.02 eV (1.2%), where the percentages are of those energies' mean size.", "method": "Plane-wave PAW DFT in our DFT code. rev-vdW-DF2 made the structures and vibrations, from starts that learned potentials proposed, and r²SCAN+rVV10, optB88-vdW and RPBE are single points on those structures. optB88-vdW is close kin to rev-vdW-DF2, so their agreement shows little. RPBE has no dispersion, so it binds large fragments too weakly, to the slab and to each other. A star marks what is adsorbed. Energies are electronic, with no zero-point energy unless they say so. PET-MAD ran with D3 dispersion. The slab is Ir72, with its lowest 36 atoms held, in a cell of 1.09 nm² by 25 Å, with a dipole correction. Its k-mesh is 2×2 shifted for structures and 3×3 shifted for energies, which are extrapolated from a Gaussian smearing of 0.2 eV. Each energy had a search for lower electronic states. rev-vdW-DF2's also tested for a magnet, and the other methods have spin only where it found one. In a bond or a structure the slab's atoms are marked (s) and the layer's (l), and z is from the slab's highest atom under the layer alone. Atoms count as bonded within 1.22 times the sum of their covalent radii plus 0.1 Å, and hollows of different stacking aren't told apart. Wavenumbers are with the slab held still, so by the reduced mass the stretch of a bond to one of its atoms is too low, by up to about half where that atom is much the lighter. The layer is held still too, so the stretch of a heavy atom's bond to one of its light atoms can be several times too low. The layer's copies are spectators, and whatever the equation names is added to them. Every structure has that same count, which stay whole on the slab but are arranged anew, and its energy is taken against the layer alone, as its own search arranged it, which needn't be the lowest way. What is added can squeeze the spectators into the rest of a small cell, which can cost more than on a wide face at this coverage. Only a metal atom that is added, bare or in a complex, may bond to spectators, and not if one of its ligands is their like. Any other bond to one counts as another species, and so as another step. Whether such a layer would form, or last at a process's temperature, isn't tested here.", "the_layer_alone_in_rev-vdW-DF2": {"copies_by_their_bonds": {"C to 1 Ir (×2); C to 2 Ir": 2}}, "known_errors": ["Against 9 binding energies of H, O and small molecules on Ru, Rh and Ir, derived from measurements, the mean absolute error was 0.33 eV (29% of the mean size) in rev-vdW-DF2, 0.49 (43%) in r²SCAN+rVV10, 0.33 (29%) in optB88-vdW and 0.29 (25%) in RPBE. In rev-vdW-DF2, all of them were too strong. RPBE's error is mostly that of NH₃ and two alkanes, which it binds too weakly or not at all. In rev-vdW-DF2, 7 differences between them of over 0.2 eV (0.61 on average) were 25% off, and 100% had the right sign. So rev-vdW-DF2 missed our pass mark (0.2 eV and 25%, with differences under 50% off and 85% right in sign). Trends between faces are barely tested. No measured case had a halogen, a precursor or a large ligand, or was on Mo or a compound.", "That check is of clean faces. Among spectators only two values were checked, water's binding among O on Ru and CO's barrier to burning among O on Rh (with 0.44 of a layer, against the measured 0.5), and the mean absolute error was 0.18 eV (20% of the mean size) in rev-vdW-DF2, 0.33 (37%) in r²SCAN+rVV10, 0.18 (21%) in optB88-vdW and 0.27 (30%) in RPBE. These are too few for a pass.", "A lower arrangement may exist. A fragment that is no step's reactant has seldom had such a start.", "Of 161 random states and tops on covered faces, a search twice as long from another seed found one lower by over 0.1 eV for 29 (18%), by 1.12 eV at most, and only a higher one for 25. It found one for 1 of the 2 that had none.", "In 14 random cases with no spin in the narrower cells, VASP's r²SCAN+rVV10 gave the saddles' heights over their two ends within 0.008 eV of this program's on average (1.0% of their mean size), and 0.04 eV at worst."], "search": "The learned potential PET-MAD relaxed 68 starts, and then 32 changes to the lowest. Some were set aside, as it bonded to a spectator (6 starts). Another learned potential relaxed the lowest again. DFT relaxed 5 of the proposed structures.", "reaction": "0.5 H2(g) → H*", "its_energy_eV": {"covered": {"rev-vdW-DF2": -0.75, "r²SCAN+rVV10": -0.88, "optB88-vdW": -0.71, "RPBE": -0.6, "range": "0.28 eV, 38% of their mean size (0.17 eV without RPBE)", "signs": "agree"}, "clean": {"rev-vdW-DF2": -0.77, "r²SCAN+rVV10": -0.91, "optB88-vdW": -0.71, "RPBE": -0.65}}, "rise_from_the_clean_face_eV": {"rev-vdW-DF2": 0.02, "r²SCAN+rVV10": 0.04, "optB88-vdW": 0.0, "RPBE": 0.05, "range": "0.05 eV, of values near zero (0.04 eV without RPBE)", "signs": "too near zero to tell"}, "in_rev-vdW-DF2": {"bonded": "H to 2 Ir", "bonded_on_the_clean_face": "H to 2 Ir", "bonds_to_the_slab_Å": {"H1–Ir(s)": [1.8, 1.8]}, "bader_charge_e": -0.17, "work_function_eV": {"the_layer_alone": 4.35, "with_it": 4.5}, "wavenumbers_cm-1": "444 913 1391", "to_the_nearest_spectators_Å": ["H1–H(l) 3.32", "H1–H(l) 3.51"], "structure_Å": "H1 0.00 0.00 1.05; Ir(s) -1.35 0.46 -0.04; Ir(s) 0.73 -1.23 -0.04; H(l) -2.41 1.75 2.53; H(l) 2.55 -1.93 2.50"}, "run_times": ["a search for a fragment's layers with the learned potential PET-MAD (136 atoms): 4,141 s on 16 vCPUs (AMD EPYC).", "anneals by molecular dynamics, and relaxations with a learned potential, and not DFT (88 atoms): 62 s on one shared H100.", "relaxations with a learned potential, and not DFT, 2 runs (88 to 89 atoms): 1 to 2 s each on one shared H100.", "rev-vdW-DF2 relaxation of a slab in our DFT code, 9 runs (88 to 89 atoms): 120 to 552 s each on 16 vCPUs (AMD EPYC, Intel Xeon).", "rev-vdW-DF2 single point on a slab in our DFT code, with a search for lower electronic states, 4 runs (88 to 89 atoms): 65 to 674 s each on 16 vCPUs (AMD EPYC, Intel Xeon).", "a search for a fragment's poses with the learned potential PET-MAD (73 atoms): 38 s on 16 vCPUs (AMD EPYC).", "a search for a fragment's poses among spectators with the learned potential PET-MAD (89 atoms): 245 s on 16 vCPUs (AMD EPYC).", "r²SCAN+rVV10 single point on a slab in our DFT code, with a search for lower electronic states, 2 runs (88 to 89 atoms): 243 to 804 s each on 16 vCPUs (AMD EPYC, Intel Xeon).", "optB88-vdW single point on a slab in our DFT code, with a search for lower electronic states, 2 runs (88 to 89 atoms): 88 to 123 s each on 16 vCPUs (AMD EPYC, Intel Xeon).", "RPBE single point on a slab in our DFT code, with a search for lower electronic states, 2 runs (88 to 89 atoms): 40 to 67 s each on 16 vCPUs (AMD EPYC, Intel Xeon).", "rev-vdW-DF2 force constants of an adsorbate by finite differences in our DFT code (89 atoms): 97 s on 16 vCPUs (AMD EPYC)."]}